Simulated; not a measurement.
{"fragment": "SiFI3", "formula": "SiFI3", "face": "CoSi₂(111)", "about": "Part of a network of reactions for the thermal atomic layer deposition of CoSi2 on itself. The slab was cut from the crystal at rev-vdW-DF2's lattice (a = 5.349 Å), and is 10.7 Å thick, with its lowest 50% of atoms held and Si outermost. In rev-vdW-DF2 it had the lowest surface energy of 18 endings of 9 low-index faces that aren't polar, each in its smallest cell, at chemical potentials midway between those of the film's equilibria with its two neighbouring solids. In rev-vdW-DF2's tests of this slab with Cl, CO and an adatom, a finer k-mesh than the energies' moved an energy of adsorption by up to 0.02 eV (1.6%), a wider cell (where the site was the same) by 0.01 eV (1.2%), and more held layers by 0.09 eV (7.5%), where the percentages are of those energies' mean size.", "method": "Plane-wave PAW DFT. rev-vdW-DF2 made the structures and vibrations, from starts that learned potentials proposed, and r²SCAN+rVV10, optB88-vdW and RPBE are single points on those structures. optB88-vdW is close kin to rev-vdW-DF2, so their agreement shows little, and RPBE has no dispersion, so it binds large fragments too weakly. A star marks what is adsorbed. Each fragment is alone in its cell on a clean face, where a film that grows is crowded and rough. Energies are electronic, with no zero-point energy unless they say so. The slab is Co36Si72, with its lowest 54 atoms held, in a cell of 1.12 nm² by 30 Å, with a dipole correction. Its k-mesh is 2×2 shifted for structures and 3×3 shifted for energies, which are extrapolated from a Gaussian smearing of 0.2 eV. Each energy had a search for lower electronic states. rev-vdW-DF2's also tested for a magnet, and the other methods have spin only where it found one. Free molecules and solids were relaxed in rev-vdW-DF2 too, in cells and meshes of their own, and each method has one cutoff for them and the slab. Atoms count as bonded within 1.22 times the sum of their covalent radii plus 0.1 Å, and hollows of different stacking aren't told apart. Wavenumbers are with the slab held still, so by the reduced mass the stretch of a bond to one of its atoms is too low, by up to about half where that atom is much the lighter.", "search": "The learned potential PET-MAD relaxed 112 starts, which were made by bringing the free molecule down onto the face, so a form that lies behind a barrier isn't among them. It then tried 96 changes to the lowest. Another learned potential relaxed 144 more starts. DFT relaxed 5 of the proposed structures.", "known_errors": ["Against 9 binding energies of H, O and small molecules on Ru, Rh and Ir, derived from measurements, the mean absolute error was 0.33 eV (29% of the mean size) in rev-vdW-DF2, 0.49 (43%) in r²SCAN+rVV10, 0.33 (29%) in optB88-vdW and 0.29 (25%) in RPBE. In rev-vdW-DF2, all of them were too strong. RPBE's error is mostly that of NH₃ and two alkanes, which it binds too weakly or not at all. In rev-vdW-DF2, 7 differences between them of over 0.2 eV (0.61 on average) were 25% off, and 100% had the right sign. So rev-vdW-DF2 missed our pass mark (0.2 eV and 25%, with differences under 50% off and 85% right in sign). Trends between faces are barely tested. No measured case had a halogen, a precursor or a large ligand, or was on Mo or a compound.", "A random 75 early fragments were searched again, about three times as hard and from another seed. In rev-vdW-DF2 that found a state over 0.1 eV lower (3% of a mean formation energy) in 6 of them, by at most 0.8 eV. The larger ones among them had had about 50 to 65 starts on PET-MAD, where later ones have 112."], "adsorption_energy_eV": {"reaction": "SiFI3(g) → SiFI3*", "rev-vdW-DF2": -0.66, "r²SCAN+rVV10": -0.66, "optB88-vdW": -0.8, "RPBE": 0.32, "range": "1.12 eV, 184% of their mean size (0.14 eV without RPBE)", "signs": "differ, but only by RPBE's"}, "formation_energy_eV": {"reaction": "HF(g) + SiH4(g) + 3 HI(g) → SiFI3* + 4 H2(g)", "rev-vdW-DF2": -3.83, "r²SCAN+rVV10": -3.99, "optB88-vdW": -4.07, "RPBE": -2.5, "range": "1.57 eV, 44% of their mean size (0.24 eV without RPBE)", "signs": "agree"}, "desorption": {"about": "Whole, by detailed balance with an ideal gas, assuming that every collision sticks with no barrier, on 15 sites a nm². It may react sooner. The adsorbate's atoms vibrate harmonically on a rigid slab, with imaginary modes and those under 50 cm⁻¹ raised to that, which understates the entropy of what is loosely bound.", "°C": [200, 300, 400], "rev-vdW-DF2_zero_point_change_on_adsorbing_eV": 0.01, "free_energy_of_adsorption_at_10_Pa_eV": {"rev-vdW-DF2": [0.7, 0.96, 1.23], "r²SCAN+rVV10": [0.7, 0.97, 1.23], "optB88-vdW": [0.56, 0.83, 1.1]}, "log10_rate_constant_per_s": {"rev-vdW-DF2": [11.0, 12.0, 12.7], "r²SCAN+rVV10": [11.0, 12.0, 12.7], "optB88-vdW": [9.6, 10.9, 11.7], "range": [1.4, 1.1, 1.0]}, "unbound_at_this_structure_or_too_weakly_bound_for_a_rate_in": ["RPBE"]}, "in_rev-vdW-DF2": {"bonded": "no bond to the slab", "bonds_to_the_slab_Å": "none, and the nearest contact is 3.92 Å", "own_bonds_Å": {"F1–Si2": 1.6, "Si2–I3": 2.45, "Si2–I4": 2.45, "Si2–I5": 2.45}, "bader_charge_e": -0.0, "bader_charges_e": {"F1": -0.85, "Si2": 2.14, "I3": -0.43, "I4": -0.43, "I5": -0.43}, "work_function_eV": {"clean": 5.15, "with_it": 5.23}, "largest_move_of_a_slab_atom_Å": 0.02, "wavenumbers_cm-1": "12 12 17 27 27 27 70 70 110 175 175 221 399 400 857", "poses_and_their_eV_above_it_on_the_structures_mesh": [["no bond to the slab", 0.0], ["no bond to the slab", 0.02], ["no bond to the slab", 0.15]], "structure_Å": "F1 0.00 0.00 5.68; Si2 0.00 0.00 4.08; I3 0.01 2.32 3.31; I4 -2.01 -1.17 3.31; I5 2.02 -1.17 3.32"}, "run_times": ["a search for a fragment's poses with the learned potential PET-MAD (113 atoms): 919 s on 16 vCPUs (AMD EPYC).", "relaxations with a learned potential, and not DFT (113 atoms): 9 s on one shared H100.", "rev-vdW-DF2 relaxation of a slab, 6 runs (108 to 113 atoms): 32 to 221 s each on 16 vCPUs (AMD EPYC, Intel Xeon).", "rev-vdW-DF2 single point on a slab, with a search for lower electronic states, 3 runs (108 to 113 atoms): 27 to 572 s each on 16 vCPUs (AMD EPYC).", "r²SCAN+rVV10 single point on a slab, with a search for lower electronic states, 2 runs (108 to 113 atoms): 159 to 629 s each on 16 vCPUs (AMD EPYC, Intel Xeon).", "optB88-vdW single point on a slab, with a search for lower electronic states, 2 runs (108 to 113 atoms): 43 to 123 s each on 16 vCPUs (AMD EPYC, Intel Xeon).", "RPBE single point on a slab, with a search for lower electronic states, 2 runs (108 to 113 atoms): 38 to 241 s each on 16 vCPUs (AMD EPYC, Intel Xeon).", "rev-vdW-DF2 force constants of an adsorbate by finite differences in the DFT code (113 atoms): 476 s on 16 vCPUs (AMD EPYC)."]}